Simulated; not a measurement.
{"formula": "Zr3MnFe8", "space_group": "R3m", "property": "plasma frequency and Fermi velocity", "method": {"name": "r²SCAN", "program": "The DFT code and BoltzTraP2 26.3.1", "known_error": "In our tests on 28 metals, its plasma frequencies missed the measured ones by 13% in the median and were mostly too high, most of all in the magnets Fe and FeSn, at 1.7 and 2.6 times the measured."}, "notes": ["BoltzTraP2 interpolated the bands from 132 irreducible k-points. The sums over the Fermi surface are at 300 K, without spin–orbit coupling. The plasma frequency is Drude's, unscreened. All electrons are taken to have one mean free path λ, which isn't calculated. Correlations that make electrons heavier are left out.", "These are the figures of the magnetic order that is given, and can change much with that order.", "The remaining notes are on the crystal's structure and ground state.", "r²SCAN can give a metal moments that are too large, or that the real one lacks, and can choose the wrong order."], "structure": {"cell": {"a": 4.955, "c": 24.301}, "sites": [["Zr", "3a", 0, 0, 0], ["Zr", "3a", 0, 0, 0.1284], ["Zr", "3a", 0, 0, 0.5081], ["Mn", "3a", 0, 0, 0.6291], ["Fe", "3a", 0, 0, 0.3156], ["Fe", "3a", 0, 0, 0.8159], ["Fe", "9b", 0.1675, 0.8325, 0.3983], ["Fe", "9b", 0.1672, 0.8328, 0.9]], "relaxed_in": "r²SCAN", "starting_structure": "a calculated one, made by putting other elements into a structure from the Materials Project or the Crystallography Open Database and relaxing it with the learned potential PET-OMat"}, "values": {"plasma_frequency_eV": 2.69, "rms_fermi_velocity_1e5_m_per_s": 3.1, "resistivity_times_mean_free_path_1e-16_ohm_m2": 23.3, "lowest_plasma_frequency_eV": 2.59, "highest_plasma_frequency_eV": 2.73, "resistivity_times_mean_free_path_along_best_axis_1e-16_ohm_m2": 22.6, "resistivity_times_mean_free_path_along_worst_axis_1e-16_ohm_m2": 24.7, "spin_polarisation_of_current_percent": 22}, "ground_state": {"method": "r²SCAN", "program": "dft", "energy_above_hull_meV_per_atom": 0, "magnetic_order": "ferrimagnetic"}, "notes_on_the_results": {"notes": ["The plasma frequency is 2.73 eV in the ab plane and 2.59 along c, with a root mean square of 2.69.", "The resistivity times λ is 22.6 × 10⁻¹⁶ Ω m² in the ab plane and 24.7 along c, with a harmonic mean of 23.3.", "The mean plasma frequency is 2.10 eV for the majority spin and 1.68 eV for the minority spin, which add in squares. In these sums the two spins have 0.17 and 0.24 states per eV and atom, with root-mean-square velocities of 3.75 and 2.54 × 10⁵ m/s. With one relaxation time, the current's spin polarisation is 22%, in favour of the majority spin."]}, "run_times": {"this_property": ["r²SCAN single point with band energies, 3 runs (12 atoms, 500 k-points, spin-polarised): from 26 s (bands at 58 k-points) to 67 s (bands at 320 k-points) on 16 vCPUs (AMD EPYC), summing to 2.2 min.", "BoltzTraP2, band interpolation and Boltzmann transport, 2 runs (12 atoms, 13 bands): 6 s (132 irreducible k-points) and 7 s (58 irreducible k-points) on 4 vCPUs (Intel Xeon).", "Together these used 37 vCPU-minutes."]}}